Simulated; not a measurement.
{"fragment": "CH3CH2O", "formula": "C2H5O", "covered_by": "CO*, 10 in the cell, or 9.8 a nm²", "face": "Ru(0001)", "about": "Part of a network of reactions for the thermal atomic layer deposition of Ru on itself. The slab was cut from the crystal at rev-vdW-DF2's lattice (a = 2.711, c = 4.276 Å), and is 6.4 Å thick, with its lowest 50% of atoms held. In rev-vdW-DF2's tests of this slab with Cl, CO and an adatom, a finer k-mesh than the energies' moved an energy of adsorption by up to 0.01 eV (0.5%), a wider cell (where the site was the same) by 0.01 eV (0.6%), and more held layers by 0.07 eV (3.3%), where the percentages are of those energies' mean size.", "method": "Plane-wave PAW DFT in our DFT code. rev-vdW-DF2 made the structures and vibrations, from starts that learned potentials proposed, and r²SCAN+rVV10, optB88-vdW and RPBE are single points on those structures. optB88-vdW is close kin to rev-vdW-DF2, so their agreement shows little. RPBE has no dispersion, so it binds large fragments too weakly, to the slab and to each other. A star marks what is adsorbed. Energies are electronic, with no zero-point energy unless they say so. PET-MAD ran with D3 dispersion. The slab is Ru64, with its lowest 32 atoms held, in a cell of 1.02 nm² by 25 Å, with a dipole correction. Its k-mesh is 2×2 shifted for structures and 3×3 shifted for energies, which are extrapolated from a Gaussian smearing of 0.2 eV. Each energy had a search for lower electronic states. rev-vdW-DF2's also tested for a magnet, and the other methods have spin only where it found one. In a bond or a structure the slab's atoms are marked (s) and the layer's (l), and z is from the slab's highest atom under the layer alone. Atoms count as bonded within 1.22 times the sum of their covalent radii plus 0.1 Å, and hollows of different stacking aren't told apart. Wavenumbers are with the slab held still, so by the reduced mass the stretch of a bond to one of its atoms is too low, by up to about half where that atom is much the lighter. The layer is held still too, so the stretch of a heavy atom's bond to one of its light atoms can be several times too low. The layer's copies are spectators, and whatever the equation names is added to them. Every structure has that same count, which stay whole on the slab but are arranged anew, and its energy is taken against the layer alone, as its own search arranged it, which needn't be the lowest way. What is added can squeeze the spectators into the rest of a small cell, which can cost more than on a wide face at this coverage. Only a metal atom that is added, bare or in a complex, may bond to spectators, and not if one of its ligands is their like. Any other bond to one counts as another species, and so as another step. Whether such a layer would form, or last at a process's temperature, isn't tested here.", "the_layer_alone_in_rev-vdW-DF2": {"copies_by_their_bonds": {"C to 3 Ru": 7, "C to 1 Ru": 3}}, "known_errors": ["Against 9 binding energies of H, O and small molecules on Ru, Rh and Ir, derived from measurements, the mean absolute error was 0.33 eV (29% of the mean size) in rev-vdW-DF2, 0.49 (43%) in r²SCAN+rVV10, 0.33 (29%) in optB88-vdW and 0.29 (25%) in RPBE. In rev-vdW-DF2, all of them were too strong. RPBE's error is mostly that of NH₃ and two alkanes, which it binds too weakly or not at all. In rev-vdW-DF2, 7 differences between them of over 0.2 eV (0.61 on average) were 25% off, and 100% had the right sign. So rev-vdW-DF2 missed our pass mark (0.2 eV and 25%, with differences under 50% off and 85% right in sign). Trends between faces are barely tested. No measured case had a halogen, a precursor or a large ligand, or was on Mo or a compound.", "That check is of clean faces. Among spectators only two values were checked, water's binding among O on Ru and CO's barrier to burning among O on Rh (with 0.44 of a layer, against the measured 0.5), and the mean absolute error was 0.18 eV (20% of the mean size) in rev-vdW-DF2, 0.33 (37%) in r²SCAN+rVV10, 0.18 (21%) in optB88-vdW and 0.27 (30%) in RPBE. These are too few for a pass.", "A lower arrangement may exist. A fragment that is no step's reactant has seldom had such a start.", "Of 161 random states and tops on covered faces, a search twice as long from another seed found one lower by over 0.1 eV for 29 (18%), by 1.12 eV at most, and only a higher one for 25. It found one for 1 of the 2 that had none.", "In 14 random cases with no spin in the narrower cells, VASP's r²SCAN+rVV10 gave the saddles' heights over their two ends within 0.008 eV of this program's on average (1.0% of their mean size), and 0.04 eV at worst."], "search": "The learned potential PET-MAD relaxed 72 starts, and then 32 changes to the lowest. Some were set aside, as it bonded to a spectator (2 starts); it broke up (1 start). Another learned potential relaxed the lowest again. DFT relaxed 5 of the proposed structures.", "reaction": "2 CH4(g) + H2O(g) → CH3CH2O* + 2.5 H2(g)", "its_energy_eV": {"covered": {"rev-vdW-DF2": 0.75, "r²SCAN+rVV10": 0.74, "optB88-vdW": 0.63, "RPBE": 2.53, "range": "1.90 eV, 163% of their mean size (0.12 eV without RPBE)", "signs": "agree"}, "clean": {"rev-vdW-DF2": 0.7, "r²SCAN+rVV10": 0.72, "optB88-vdW": 0.62, "RPBE": 1.83}}, "rise_from_the_clean_face_eV": {"rev-vdW-DF2": 0.05, "r²SCAN+rVV10": 0.02, "optB88-vdW": 0.01, "RPBE": 0.69, "range": "0.68 eV, 353% of their mean size (0.04 eV without RPBE)", "signs": "too near zero to tell"}, "in_rev-vdW-DF2": {"bonded": "O to 3 Ru", "bonded_on_the_clean_face": "O to 3 Ru", "bonds_to_the_slab_Å": {"O8–Ru(s)": [2.12, 2.12, 2.27]}, "own_bonds_Å": {"C1–H2": 1.09, "C1–H3": 1.1, "C1–H4": 1.11, "C1–C5": 1.53, "C5–H6": 1.1, "C5–H7": 1.1, "C5–O8": 1.47}, "bader_charge_e": -0.31, "bader_charges_e": {"C1": 0.02, "H2": 0.06, "H3": 0.06, "H4": -0.03, "C5": 0.41, "H6": 0.07, "H7": 0.07, "O8": -0.97}, "work_function_eV": {"the_layer_alone": 6.91, "with_it": 6.34}, "wavenumbers_cm-1": "73 134 184 201 240 333 346 499 803 819 973 1013 1106 1230 1322 1338 1386 1422 1438 2782 2991 3016 3041 3085", "to_the_nearest_spectators_Å": ["H2–O(l) 2.24", "H6–O(l) 2.48", "H7–O(l) 2.52"], "structure_Å": "C1 0.00 0.00 3.17; H2 0.82 0.66 3.47; H3 -0.14 -0.78 3.92; H4 0.31 -0.53 2.24; C5 -1.30 0.75 2.92; H6 -2.17 0.20 3.30; H7 -1.29 1.76 3.36; O8 -1.57 0.95 1.49; Ru(s) -3.03 1.78 -0.03; Ru(s) -1.70 -0.49 -0.07; Ru(s) -0.39 1.77 -0.06; O(l) 0.97 2.72 2.58; O(l) -4.52 -0.53 2.98; O(l) -1.76 4.20 2.98"}, "run_times": ["a search for a fragment's layers with the learned potential PET-MAD (104 atoms): 2,716 s on 16 vCPUs (AMD EPYC).", "anneals by molecular dynamics, and relaxations with a learned potential, and not DFT (84 atoms): 67 s on one shared H100.", "relaxations with a learned potential, and not DFT, 2 runs (84 to 92 atoms): 2 s each on one shared H100.", "rev-vdW-DF2 relaxation of a slab in our DFT code, 9 runs (84 to 92 atoms): 60 to 321 s each on 16 vCPUs (AMD EPYC, Intel Xeon).", "rev-vdW-DF2 single point on a slab in our DFT code, with a search for lower electronic states, 4 runs (84 to 92 atoms): 28 to 1,013 s each on 16 vCPUs (AMD EPYC, Intel Xeon).", "a search for a fragment's poses with the learned potential PET-MAD (72 atoms): 322 s on 16 vCPUs (AMD EPYC).", "a search for a fragment's poses among spectators with the learned potential PET-MAD (92 atoms): 478 s on 16 vCPUs (AMD EPYC).", "r²SCAN+rVV10 single point on a slab in our DFT code, with a search for lower electronic states, 2 runs (84 to 92 atoms): 259 to 264 s each on 16 vCPUs (AMD EPYC, Intel Xeon).", "optB88-vdW single point on a slab in our DFT code, with a search for lower electronic states, 2 runs (84 to 92 atoms): 78 to 328 s each on 16 vCPUs (AMD EPYC, Intel Xeon).", "RPBE single point on a slab in our DFT code, with a search for lower electronic states, 2 runs (84 to 92 atoms): 48 to 105 s each on 16 vCPUs (AMD EPYC).", "rev-vdW-DF2 force constants of an adsorbate by finite differences in our DFT code, 2 runs (92 atoms): 426 to 673 s each on 16 vCPUs (AMD EPYC, Intel Xeon)."]}